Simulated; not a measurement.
{"formula": "SrSb2F10", "space_group": "Cc", "property": "electric field gradients and quadrupole couplings", "method": {"name": "r²SCAN+rVV10", "program": "dft", "known_error": "In our tests on 74 crystals, 83 quadrupole couplings of various elements lay typically 10% from the measured ones, and within 25% four times in five, though small ones can be far off."}, "notes": ["The gradients are for atoms at rest. Vzz is the tensor's principal value of largest size. A coupling is the size of eQVzz/h, for the isotope's tabulated quadrupole moment Q (Stone, IAEA, INDC(NDS)-0833, 2021). A site's number counts its element's sites in the structure's order.", "Spin–orbit coupling is left out, which can move the gradients at and beside Sb. In our tests it moved some heavy elements' by next to nothing, and Bi's in Bi₂Se₃ by over half.", "The remaining notes are on the crystal's structure and ground state.", "The gap of a halide in r²SCAN+rVV10 is typically 25 to 35% too narrow, by our tests."], "structure": {"cell": {"a": 17.475, "b": 4.732, "c": 10.019, "beta": 113.79}, "sites": [["Sr", "4a", 0, 0.0448, 0], ["Sb", "4a", 0.137, 0.4551, 0.3158], ["Sb", "4a", 0.3323, 0.0087, 0.6672], ["F", "4a", 0.0417, 0.4491, 0.6251], ["F", "4a", 0.0474, 0.266, 0.3544], ["F", "4a", 0.106, 0.2574, 0.936], ["F", "4a", 0.1248, 0.0549, 0.2156], ["F", "4a", 0.2379, 0.2492, 0.5978], ["F", "4a", 0.2871, 0.224, 0.2686], ["F", "4a", 0.2884, 0.2125, -0.0019], ["F", "4a", 0.3832, 0.2321, 0.8391], ["F", "4a", 0.3878, 0.2401, 0.5776], ["F", "4a", 0.429, 0.2309, 0.242]], "relaxed_in": "r²SCAN+rVV10", "starting_structure": "a guess, made by putting other elements into another crystal's structure, and relaxing or resizing it with learned potentials"}, "values": {"sites": {"Sr": {"Vzz_1e21_V_per_m2": -4.47, "asymmetry": 0.7, "isotope": "87Sr", "quadrupole_coupling_size_MHz": 33.0, "highest_NQR_line_MHz": 5.27}, "Sb1": {"Vzz_1e21_V_per_m2": -29.7, "asymmetry": 0.71, "Vzz_axis": "at 27° to its shortest bond (to F)", "isotope": "121Sb", "quadrupole_coupling_size_MHz": 391, "highest_NQR_line_MHz": 108}, "Sb2": {"Vzz_1e21_V_per_m2": 2.39, "asymmetry": 0.64, "Vzz_axis": "at 75° to its shortest bond (to F)", "isotope": "121Sb", "quadrupole_coupling_size_MHz": 31.4, "highest_NQR_line_MHz": 8.83}, "F1": {"Vzz_1e21_V_per_m2": 10.7, "asymmetry": 0.34}, "F2": {"Vzz_1e21_V_per_m2": 12.8, "asymmetry": 0.35}, "F3": {"Vzz_1e21_V_per_m2": 9.51, "asymmetry": 0.28}, "F4": {"Vzz_1e21_V_per_m2": 7.78, "asymmetry": 0.56}, "F5": {"Vzz_1e21_V_per_m2": 16.2, "asymmetry": 0.12}, "F6": {"Vzz_1e21_V_per_m2": 16.5, "asymmetry": 0.03}, "F7": {"Vzz_1e21_V_per_m2": 16.4, "asymmetry": 0.02}, "F8": {"Vzz_1e21_V_per_m2": 15.5, "asymmetry": 0.06}, "F9": {"Vzz_1e21_V_per_m2": 16.1, "asymmetry": 0.03}, "F10": {"Vzz_1e21_V_per_m2": 14.4, "asymmetry": 0.22}}}, "ground_state": {"method": "r²SCAN+rVV10", "program": "dft", "energy_above_hull_meV_per_atom": 9, "magnetic_order": "none"}, "notes_on_the_results": {"notes": ["By Löwdin's projections, Sb1's p orbital along the axis of Vzz holds 0.64 electrons, and the two across it 0.40 each on average; Sb2's p orbital along the axis of Vzz holds 0.49 electrons, and the two across it 0.49 each on average. These counts move charge from anions to cations, so they compare only between sites with like neighbours, and to about 0.03 electron. In our tests such counts followed large changes of a gradient, but not always those of about 10%."]}, "run_times": {"this_property": ["r²SCAN+rVV10 single point with electric field gradients (26 atoms, 108 k-points): 25 s on 16 vCPUs (AMD EPYC).", "r²SCAN+rVV10 single point (26 atoms, 108 k-points): 30 s on 16 vCPUs (AMD EPYC).", "Together these used 15 vCPU-minutes."]}}